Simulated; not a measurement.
{"formula": "Mg6PdGa3", "space_group": "P2_1/m", "property": "electric field gradients and quadrupole couplings", "method": {"name": "r²SCAN", "program": "our DFT code", "known_error": "In our tests on 74 crystals, 83 quadrupole couplings of various elements lay typically 10% from the measured ones, and within 25% four times in five, though small ones can be far off."}, "notes": ["The gradients are for atoms at rest. Vzz is the tensor's principal value of largest size. A coupling is the size of eQVzz/h, for the isotope's tabulated quadrupole moment Q (Stone, IAEA, INDC(NDS)-0833, 2021). A site's number counts its element's sites in the structure's order.", "The gradient at Pd is what is left of large parts that cancel. In our repeats of gradients over 0.3 × 10²¹ V/m² that passed our other checks, our DFT code's and VASP's sizes differed by over a quarter at 3 of 36 sites of Pd and 12 of 55 of Pt."], "caution": "Some of these results are doubtful; see the notes after them.", "structure": {"cell": {"a": 7.972, "b": 4.744, "c": 10.56, "beta": 112.41}, "sites": [["Mg", "2e", 0.0051, 0.25, 0.3358], ["Mg", "2e", 0.2324, 0.25, 0.1409], ["Mg", "2e", 0.3954, 0.25, 0.9237], ["Mg", "2e", 0.5485, 0.25, 0.6921], ["Mg", "2e", 0.7483, 0.25, 0.5094], ["Mg", "2e", 0.986, 0.25, 0.8379], ["Pd", "2e", 0.3685, 0.25, 0.4168], ["Ga", "2e", 0.1718, 0.25, 0.629], ["Ga", "2e", 0.6175, 0.25, 0.2251], ["Ga", "2e", 0.7985, 0.25, 0.0269]], "relaxed_in": "r²SCAN", "starting_structure": "a calculated one from the Alexandria database"}, "values": {"sites": {"Mg1": {"Vzz_1e21_V_per_m2": -1.12, "asymmetry": 0.17, "isotope": "25Mg", "quadrupole_coupling_size_MHz": 5.39, "highest_NQR_line_MHz": 1.61}, "Mg2": {"Vzz_1e21_V_per_m2": -1.12, "asymmetry": 0.34, "isotope": "25Mg", "quadrupole_coupling_size_MHz": 5.37, "highest_NQR_line_MHz": 1.58}, "Mg3": {"Vzz_1e21_V_per_m2": -0.27, "asymmetry": 0.78, "isotope": "25Mg", "quadrupole_coupling_size_MHz": 1.3, "highest_NQR_line_MHz": 0.358}, "Mg4": {"Vzz_1e21_V_per_m2": 0.49, "asymmetry": 0.17, "isotope": "25Mg", "quadrupole_coupling_size_MHz": 2.37, "highest_NQR_line_MHz": 0.708}, "Mg5": {"Vzz_1e21_V_per_m2": 0.82, "asymmetry": 0.2, "isotope": "25Mg", "quadrupole_coupling_size_MHz": 3.93, "highest_NQR_line_MHz": 1.17}, "Mg6": {"Vzz_1e21_V_per_m2": -0.29, "asymmetry": 0.51, "isotope": "25Mg", "quadrupole_coupling_size_MHz": 1.38, "highest_NQR_line_MHz": 0.396}, "Pd": {"Vzz_1e21_V_per_m2": 2.05, "asymmetry": 0.06, "isotope": "105Pd", "quadrupole_coupling_size_MHz": 32.8, "highest_NQR_line_MHz": 9.83}, "Ga1": {"Vzz_1e21_V_per_m2": -2.4, "asymmetry": 0.59, "Vzz_axis": "at 36° to its shortest bond (to Mg)", "isotope": "69Ga", "quadrupole_coupling_size_MHz": 9.93, "highest_NQR_line_MHz": 5.24}, "Ga2": {"Vzz_1e21_V_per_m2": -3.07, "asymmetry": 0.6, "Vzz_axis": "at 37° to its shortest bond (to Mg)", "isotope": "69Ga", "quadrupole_coupling_size_MHz": 12.7, "highest_NQR_line_MHz": 6.72}, "Ga3": {"Vzz_1e21_V_per_m2": -2.04, "asymmetry": 0.88, "Vzz_axis": "along b", "isotope": "69Ga", "quadrupole_coupling_size_MHz": 8.42, "highest_NQR_line_MHz": 4.72}}}, "ground_state": {"method": "r²SCAN", "program": "our DFT code", "energy_above_hull_meV_per_atom": 49, "magnetic_order": "none"}, "notes_on_the_results": {"notes": ["By Löwdin's projections, Ga1's p orbital along the axis of Vzz holds 1.19 electrons, and the two across it 0.95 each on average; Ga2's p orbital along the axis of Vzz holds 1.06 electrons, and the two across it 0.93 each on average; Ga3's p orbital along the axis of Vzz holds 1.25 electrons, and the two across it 1.12 each on average. These counts move charge from anions to cations, so they compare only between sites with like neighbours, and to about 0.03 electron. In our tests such counts followed large changes of a gradient, but not always those of about 10%.", "At Mg1, Mg2, Mg3, Mg4, Mg5, Mg6 and Pd, a coarser mesh of k-points may change the gradient by up to a quarter, or by 0.04 × 10²¹ V/m² where it is small.", "Where the asymmetry is near 1, Vzz's sign and axis say little."]}, "run_times": {"this_property": ["Our DFT code, r²SCAN single point with electric field gradients, 2 runs (20 atoms): 11 s (240 k-points) and 71 s (528 k-points) on 16 vCPUs.", "Our DFT code, r²SCAN single point (20 atoms, 240 k-points): 39 s on 16 vCPUs (Intel Xeon).", "Together these used 32 vCPU-minutes."]}}